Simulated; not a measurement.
{"material": "amorphous La₀.₉Lu₀.₁O₀.₉₁N₀.₃₉ on GaP", "family": "amorphous insulators on silicon, germanium and other cubic channels", "design": {"channel": "GaP", "host": "La", "guest": "Lu", "share": 0.1, "nitrogen": 0.3}, "what": "one periodic stack of amorphous La₀.₉Lu₀.₁O₀.₉₁N₀.₃₉ and GaP(001), with two interfaces", "formula": "Ga48La43Lu5N22O51P40", "method": "A stack is periodic, with two abrupt interfaces on GaP(001), and has no native oxide, interlayer, hydrogen or fixed charge. Both of the channel's faces end in Ga. The insulator has just enough extra anions to take the electrons of the faces' cut bonds. The insulator was melted and quenched between the faces by the learned potential PET-MAD, with every mass set to 25 u, under restraints that keep the channel whole, its back bonds free of anions, the anions apart and the film unpolarised. Then r²SCAN relaxed it for up to about eight steps at one k-point, with the channel's inner planes held, and lined up the two sides by the potentials at their atoms. The insulator's edges are medians over 6 cells of the glass alone, which PET-MAD quenched and r²SCAN relaxed. They are from PBE0 with 1/ε∞ of exact exchange, in one snapshot of PET-MAD's zero-point and 300 K vibrations. The channel's edges are HSE06's at r²SCAN's lattice, with the valence edge raised as spin–orbit coupling raises r²SCAN's. The code is our DFT code, but for the channel's lattice and spin–orbit shift and the glass's ε∞, which are VASP's.", "check_against_measurements": {"summary": "This method failed its check, against internal photoemission from one group on 12 channels and photoemission from seven groups on silicon. Between channels, a change in the insulator's conduction edge over the channel's valence edge was 0.68 eV off (root mean square), where 0.5 was allowed and predicting no change gives 0.70. A change of insulator was 0.69 eV off for electrons, against 0.64, and 0.87 for holes, against 0.92. Without silica, both were about twice as far off as predicting no change. Against internal photoemission, the conduction edges of insulators other than silica lay 0.5 eV too low on silicon, on average, and 0.5 eV too high on germanium. Barriers for holes were 0.7 eV too high on average, and Al₂O₃'s and HfO₂'s on silicon 0.9 to 2.3 eV too high. Nine of the alloy channels weren't compared, SiGe among them. The channel's gap, which the barrier for electrons subtracts, is unchecked, as are the density, the permittivity and the bonds.", "properties": {}}, "caveats": ["The potential feels no long-range field, and it sets where the ions near the interface end up, and so the interface's dipole. Melting eight pairs again in r²SCAN moved their mean barriers by up to 0.7 eV, and the standard errors leave that out.", "A stack has a gap if r²SCAN gives it over 0.3 eV at its one k-point. The others are averaged in, and the mean is unsound if they are the majority.", "By our own rule, a cell is partly crystallised if its cations' strongest Bragg peak is over half a perfect crystal's. Glassy ones have 0.15 to 0.4 of it, and some lie between.", "The hybrid's gaps of these glasses can miss those of real films by about 2 eV either way. Silica's is 9.9 eV against a measured 8.9 (Afanas'ev and Stesmans, 2000)."], "this_stack": {"electron_barrier_ev": 0.458, "hole_barrier_ev": 0.428, "r2scan_gap_at_one_k_point_ev": 1.444}, "mean_of_all_stacks": {"electron_barrier_ev": 0.329, "hole_barrier_ev": 0.557, "percent_with_a_gap": 100.0}, "partly_crystallised": false, "strongest_bragg_peak_of_the_cations": 0.356, "mean_atom_of_the_channel_faces": {"bonds_to_insulator_anions": 1.812, "bonds_to_insulator_cations": 0.0, "bonds_along_the_face": 0.0, "share_with_under_four_bonds": 0.188}, "largest_force_left_ev_angstrom": 0.17, "quench_ps": 13.8, "structure_from_learned_potential": {"lattice_angstrom": [[10.9, 0.0, 0.0], [0.0, 10.9, 0.0], [0.0, 0.0, 34.793]], "sites_fractional": [["Ga", 0.0507, 0.0418, 0.4051], ["Ga", 0.245, 0.2557, 0.3876], ["Ga", 0.964, 0.4572, 0.3946], ["Ga", 0.3113, 0.7804, 0.3984], ["Ga", 0.5204, 0.0174, 0.3882], ["Ga", 0.7397, 0.2297, 0.3913], ["Ga", 0.4675, 0.4734, 0.3928], ["Ga", 0.7391, 0.7519, 0.3881], ["P", 0.1144, 0.3785, 0.3516], ["P", 0.377, 0.1288, 0.3518], ["P", 0.1391, 0.8801, 0.3619], ["P", 0.3801, 0.6278, 0.3548], ["P", 0.6181, 0.3692, 0.3547], ["P", 0.8854, 0.1145, 0.3565], ["P", 0.6265, 0.8781, 0.3486], ["P", 0.8726, 0.6198, 0.3565], ["Ga", 0.9966, 0.2457, 0.3136], ["Ga", 0.2505, 0.9991, 0.3148], ["Ga", 0.0058, 0.754, 0.3168], ["Ga", 0.2473, 0.5036, 0.3142], ["Ga", 0.4997, 0.2505, 0.3124], ["Ga", 0.7586, 0.0039, 0.3129], ["Ga", 0.5001, 0.7477, 0.312], ["Ga", 0.7453, 0.4972, 0.3144], ["P", 0.125, 0.125, 0.2741], ["P", 0.375, 0.375, 0.2741], ["P", 0.125, 0.625, 0.2741], ["P", 0.375, 0.875, 0.2741], ["P", 0.625, 0.125, 0.2741], ["P", 0.875, 0.375, 0.2741], ["P", 0.625, 0.625, 0.2741], ["P", 0.875, 0.875, 0.2741], ["Ga", 0.0, 0.0, 0.235], ["Ga", 0.25, 0.25, 0.235], ["Ga", 0.0, 0.5, 0.235], ["Ga", 0.25, 0.75, 0.235], ["Ga", 0.5, 0.0, 0.235], ["Ga", 0.75, 0.25, 0.235], ["Ga", 0.5, 0.5, 0.235], ["Ga", 0.75, 0.75, 0.235], ["P", 0.125, 0.375, 0.1958], ["P", 0.375, 0.125, 0.1958], ["P", 0.125, 0.875, 0.1958], ["P", 0.375, 0.625, 0.1958], ["P", 0.625, 0.375, 0.1958], ["P", 0.875, 0.125, 0.1958], ["P", 0.625, 0.875, 0.1958], ["P", 0.875, 0.625, 0.1958], ["Ga", 0.0, 0.25, 0.1566], ["Ga", 0.25, 0.0, 0.1566], ["Ga", 0.0, 0.75, 0.1566], ["Ga", 0.25, 0.5, 0.1566], ["Ga", 0.5, 0.25, 0.1566], ["Ga", 0.75, 0.0, 0.1566], ["Ga", 0.5, 0.75, 0.1566], ["Ga", 0.75, 0.5, 0.1566], ["P", 0.125, 0.125, 0.1175], ["P", 0.375, 0.375, 0.1175], ["P", 0.125, 0.625, 0.1175], ["P", 0.375, 0.875, 0.1175], ["P", 0.625, 0.125, 0.1175], ["P", 0.875, 0.375, 0.1175], ["P", 0.625, 0.625, 0.1175], ["P", 0.875, 0.875, 0.1175], ["Ga", 0.0033, 0.0022, 0.0751], ["Ga", 0.2467, 0.2499, 0.075], ["Ga", 0.0002, 0.4991, 0.0771], ["Ga", 0.2549, 0.7505, 0.0783], ["Ga", 0.501, 0.0002, 0.0775], ["Ga", 0.7548, 0.2464, 0.0773], ["Ga", 0.4968, 0.4996, 0.0787], ["Ga", 0.753, 0.7518, 0.078], ["P", 0.1212, 0.3807, 0.0333], ["P", 0.3741, 0.1194, 0.0358], ["P", 0.1421, 0.8813, 0.0375], ["P", 0.3785, 0.6249, 0.0394], ["P", 0.6243, 0.375, 0.0414], ["P", 0.8823, 0.134, 0.0336], ["P", 0.6311, 0.8779, 0.0399], ["P", 0.8813, 0.6324, 0.0382], ["Ga", 0.9677, 0.3002, 0.9882], ["Ga", 0.3014, 0.9576, 0.9905], ["Ga", 0.0565, 0.717, 0.0046], ["Ga", 0.2193, 0.5488, 0.9987], ["Ga", 0.5173, 0.2363, 0.0021], ["Ga", 0.7473, 0.0055, 0.9975], ["Ga", 0.5151, 0.7434, 0.0005], ["Ga", 0.7336, 0.5159, 0.0036], ["La", 0.904, 0.3669, 0.4843], ["N", 0.6335, 0.9834, 0.7895], ["N", 0.8217, 0.6991, 0.6818], ["O", 0.7864, 0.322, 0.7242], ["La", 0.2307, 0.4809, 0.4727], ["O", 0.656, 0.291, 0.7965], ["O", 0.7974, 0.0631, 0.674], ["O", 0.6459, 0.7734, 0.8957], ["O", 0.4555, 0.9398, 0.8622], ["O", 0.6125, 0.6033, 0.777], ["La", 0.9776, 0.6579, 0.8261], ["La", 0.0497, 0.7518, 0.4457], ["N", 0.5195, 0.8011, 0.709], ["N", 0.7925, 0.9397, 0.9497], ["La", 0.2548, 0.2855, 0.941], ["N", 0.4127, 0.8452, 0.9681], ["La", 0.5039, 0.2816, 0.4644], ["O", 0.3437, 0.3674, 0.4158], ["La", 0.7008, 0.8098, 0.5679], ["N", 0.6349, 0.6303, 0.9747], ["O", 0.4217, 0.9006, 0.4171], ["O", 0.613, 0.2186, 0.5819], ["O", 0.9328, 0.216, 0.8435], ["La", 0.9004, 0.336, 0.7858], ["O", 0.0223, 0.7904, 0.9558], ["La", 0.6437, 0.6225, 0.4797], ["O", 0.8082, 0.5425, 0.5156], ["O", 0.9316, 0.6322, 0.762], ["O", 0.678, 0.3226, 0.5014], ["O", 0.9847, 0.6019, 0.8959], ["La", 0.9757, 0.6504, 0.5471], ["O", 0.5358, 0.1741, 0.7068], ["La", 0.5386, 0.1262, 0.8309], ["O", 0.7482, 0.9811, 0.5028], ["La", 0.58, 0.3683, 0.7341], ["La", 0.9586, 0.2721, 0.6792], ["O", 0.8478, 0.3456, 0.4162], ["O", 0.2739, 0.7645, 0.6027], ["N", 0.9047, 0.2139, 0.5355], ["La", 0.622, 0.6687, 0.6585], ["O", 0.3293, 0.0932, 0.7974], ["N", 0.052, 0.5499, 0.5983], ["N", 0.6374, 0.1081, 0.4216], ["La", 0.5604, 0.9498, 0.9249], ["O", 0.2263, 0.0555, 0.953], ["O", 0.5283, 0.5001, 0.4419], ["La", 0.2261, 0.2765, 0.7812], ["N", 0.5226, 0.7689, 0.5166], ["O", 0.0631, 0.9398, 0.8745], ["N", 0.0323, 0.883, 0.6779], ["La", 0.0071, 0.3756, 0.8793], ["O", 0.0407, 0.4896, 0.6775], ["La", 0.2469, 0.8986, 0.8326], ["O", 0.0822, 0.8936, 0.7888], ["O", 0.1992, 0.6791, 0.8494], ["La", 0.7485, 0.7384, 0.7521], ["O", 0.1526, 0.2382, 0.7209], ["La", 0.2871, 0.2095, 0.6638], ["La", 0.1115, 0.9651, 0.6179], ["La", 0.5771, 0.7918, 0.8331], ["O", 0.2757, 0.3501, 0.6072], ["O", 0.2534, 0.6966, 0.4412], ["O", 0.5115, 0.5144, 0.6938], ["O", 0.3892, 0.8054, 0.7882], ["La", 0.7393, 0.1017, 0.7381], ["Lu", 0.7073, 0.1546, 0.531], ["La", 0.0478, 0.6814, 0.7095], ["O", 0.0765, 0.4498, 0.5177], ["O", 0.4809, 0.3143, 0.9552], ["N", 0.7379, 0.6081, 0.5984], ["N", 0.9322, 0.1174, 0.7648], ["La", 0.0194, 0.0121, 0.9367], ["O", 0.3756, 0.4269, 0.7859], ["La", 0.3729, 0.1831, 0.5623], ["Lu", 0.7911, 0.9751, 0.4436], ["La", 0.9171, 0.005, 0.8243], ["O", 0.5064, 0.1092, 0.5116], ["O", 0.6347, 0.1231, 0.8879], ["O", 0.8655, 0.3664, 0.6215], ["La", 0.4073, 0.6445, 0.7406], ["O", 0.6497, 0.4229, 0.8984], ["La", 0.8097, 0.7276, 0.9356], ["O", 0.8081, 0.7889, 0.8178], ["La", 0.5297, 0.9313, 0.4767], ["O", 0.461, 0.5717, 0.8614], ["La", 0.0565, 0.3219, 0.5805], ["N", 0.0901, 0.1724, 0.6353], ["O", 0.1034, 0.4289, 0.8108], ["La", 0.607, 0.0995, 0.6385], ["N", 0.2677, 0.5102, 0.9479], ["La", 0.4932, 0.5306, 0.9302], ["O", 0.2363, 0.3582, 0.8771], ["O", 0.293, 0.0032, 0.6993], ["La", 0.1623, 0.6822, 0.9183], ["La", 0.0939, 0.0081, 0.7304], ["O", 0.2628, 0.6757, 0.6897], ["O", 0.0319, 0.5162, 0.44], ["La", 0.7235, 0.4172, 0.5708], ["La", 0.6375, 0.4706, 0.8342], ["O", 0.6237, 0.1212, 0.9787], ["Lu", 0.8986, 0.5536, 0.6373], ["N", 0.3901, 0.0708, 0.622], ["N", 0.0204, 0.2481, 0.939], ["N", 0.9835, 0.9673, 0.4492], ["La", 0.3835, 0.8684, 0.6549], ["N", 0.732, 0.784, 0.4397], ["O", 0.1477, 0.17, 0.4208], ["N", 0.6308, 0.8796, 0.6253], ["O", 0.8295, 0.4004, 0.975], ["N", 0.1, 0.781, 0.51], ["La", 0.4486, 0.9732, 0.7473], ["La", 0.2921, 0.8193, 0.54], ["La", 0.9975, 0.9972, 0.523], ["Lu", 0.29, 0.5053, 0.8388], ["O", 0.2074, 0.0162, 0.5496], ["O", 0.3518, 0.3397, 0.5048], ["La", 0.2289, 0.5561, 0.6317], ["La", 0.7115, 0.2576, 0.9313], ["O", 0.8499, 0.4784, 0.8338], ["Lu", 0.8491, 0.8844, 0.6508], ["N", 0.918, 0.8857, 0.5862]]}, "structure_after_r2scan": {"lattice_angstrom": [[10.9, 0.0, 0.0], [0.0, 10.9, 0.0], [0.0, 0.0, 34.793]], "sites_fractional": [["Ga", 0.0448, 0.0373, 0.4041], ["Ga", 0.2432, 0.2531, 0.3873], ["Ga", 0.9613, 0.4562, 0.3948], ["Ga", 0.3047, 0.7821, 0.3977], ["Ga", 0.5195, 0.017, 0.3874], ["Ga", 0.738, 0.2293, 0.3905], ["Ga", 0.4642, 0.4733, 0.3922], ["Ga", 0.7343, 0.7471, 0.3888], ["P", 0.1135, 0.3786, 0.3516], ["P", 0.3767, 0.1288, 0.3511], ["P", 0.1374, 0.8802, 0.3605], ["P", 0.3773, 0.6285, 0.3545], ["P", 0.6161, 0.3696, 0.3541], ["P", 0.8843, 0.1163, 0.3554], ["P", 0.6267, 0.877, 0.3483], ["P", 0.8702, 0.6184, 0.3563], ["Ga", 0.9967, 0.246, 0.3135], ["Ga", 0.2493, 0.9983, 0.3146], ["Ga", 0.0048, 0.7534, 0.3172], ["Ga", 0.2466, 0.5033, 0.3143], ["Ga", 0.4996, 0.2504, 0.312], ["Ga", 0.7585, 0.0032, 0.3128], ["Ga", 0.4995, 0.7469, 0.3122], ["Ga", 0.7444, 0.4967, 0.3144], ["P", 0.125, 0.125, 0.2741], ["P", 0.375, 0.375, 0.2741], ["P", 0.125, 0.625, 0.2741], ["P", 0.375, 0.875, 0.2741], ["P", 0.625, 0.125, 0.2741], ["P", 0.875, 0.375, 0.2741], ["P", 0.625, 0.625, 0.2741], ["P", 0.875, 0.875, 0.2741], ["Ga", 0.0, 0.0, 0.235], ["Ga", 0.25, 0.25, 0.235], ["Ga", 0.0, 0.5, 0.235], ["Ga", 0.25, 0.75, 0.235], ["Ga", 0.5, 0.0, 0.235], ["Ga", 0.75, 0.25, 0.235], ["Ga", 0.5, 0.5, 0.235], ["Ga", 0.75, 0.75, 0.235], ["P", 0.125, 0.375, 0.1958], ["P", 0.375, 0.125, 0.1958], ["P", 0.125, 0.875, 0.1958], ["P", 0.375, 0.625, 0.1958], ["P", 0.625, 0.375, 0.1958], ["P", 0.875, 0.125, 0.1958], ["P", 0.625, 0.875, 0.1958], ["P", 0.875, 0.625, 0.1958], ["Ga", 0.0, 0.25, 0.1566], ["Ga", 0.25, 0.0, 0.1566], ["Ga", 0.0, 0.75, 0.1566], ["Ga", 0.25, 0.5, 0.1566], ["Ga", 0.5, 0.25, 0.1566], ["Ga", 0.75, 0.0, 0.1566], ["Ga", 0.5, 0.75, 0.1566], ["Ga", 0.75, 0.5, 0.1566], ["P", 0.125, 0.125, 0.1175], ["P", 0.375, 0.375, 0.1175], ["P", 0.125, 0.625, 0.1175], ["P", 0.375, 0.875, 0.1175], ["P", 0.625, 0.125, 0.1175], ["P", 0.875, 0.375, 0.1175], ["P", 0.625, 0.625, 0.1175], ["P", 0.875, 0.875, 0.1175], ["Ga", 0.9982, 0.0068, 0.0762], ["Ga", 0.2482, 0.2468, 0.0758], ["Ga", 0.0007, 0.4987, 0.0782], ["Ga", 0.2522, 0.7497, 0.0791], ["Ga", 0.5011, 0.9993, 0.0776], ["Ga", 0.7507, 0.2485, 0.0771], ["Ga", 0.4982, 0.4983, 0.0793], ["Ga", 0.7482, 0.7546, 0.0783], ["P", 0.1137, 0.3712, 0.035], ["P", 0.3726, 0.1145, 0.0364], ["P", 0.1413, 0.8851, 0.0386], ["P", 0.3806, 0.6274, 0.0402], ["P", 0.6197, 0.3741, 0.0402], ["P", 0.8731, 0.1317, 0.0336], ["P", 0.6288, 0.8788, 0.0383], ["P", 0.8712, 0.6237, 0.0391], ["Ga", 0.95, 0.2914, 0.9889], ["Ga", 0.2961, 0.9579, 0.9902], ["Ga", 0.0055, 0.7574, 0.0099], ["Ga", 0.2396, 0.5154, 0.0048], ["Ga", 0.5112, 0.2329, 0.0007], ["Ga", 0.737, 0.0095, 0.9937], ["Ga", 0.5127, 0.7456, 0.9983], ["Ga", 0.7259, 0.5119, 1.0], ["La", 0.8998, 0.3685, 0.4843], ["N", 0.598, 0.0046, 0.7902], ["N", 0.7978, 0.69, 0.6823], ["O", 0.759, 0.3108, 0.7284], ["La", 0.2291, 0.4757, 0.4743], ["O", 0.6314, 0.3077, 0.8017], ["O", 0.7827, 0.0604, 0.675], ["O", 0.6348, 0.7781, 0.8901], ["O", 0.426, 0.9432, 0.8606], ["O", 0.5809, 0.6111, 0.7829], ["La", 0.9612, 0.6605, 0.8248], ["La", 0.0453, 0.7483, 0.4477], ["N", 0.5003, 0.7979, 0.7083], ["N", 0.7852, 0.9463, 0.9456], ["La", 0.2262, 0.2736, 0.9433], ["N", 0.4036, 0.844, 0.9673], ["La", 0.5035, 0.2796, 0.4622], ["O", 0.3415, 0.366, 0.4152], ["La", 0.6757, 0.8104, 0.5688], ["N", 0.6297, 0.6322, 0.9725], ["O", 0.4171, 0.9018, 0.415], ["O", 0.5973, 0.2235, 0.5792], ["O", 0.8768, 0.2182, 0.8546], ["La", 0.8599, 0.3415, 0.7905], ["O", 0.0106, 0.7839, 0.9584], ["La", 0.6353, 0.6196, 0.4808], ["O", 0.807, 0.5449, 0.5159], ["O", 0.9016, 0.597, 0.7635], ["O", 0.6739, 0.3226, 0.4993], ["O", 0.9661, 0.6113, 0.8964], ["La", 0.9508, 0.6755, 0.5525], ["O", 0.5229, 0.1652, 0.7076], ["La", 0.4979, 0.1391, 0.8306], ["O", 0.738, 0.9785, 0.5025], ["La", 0.5497, 0.357, 0.7388], ["La", 0.9411, 0.2708, 0.6803], ["O", 0.8464, 0.3434, 0.4155], ["O", 0.2586, 0.7671, 0.6031], ["N", 0.8932, 0.2082, 0.5346], ["La", 0.5996, 0.661, 0.659], ["O", 0.286, 0.0799, 0.7927], ["N", 0.03, 0.5474, 0.5969], ["N", 0.635, 0.1091, 0.4201], ["La", 0.5401, 0.9474, 0.921], ["O", 0.2142, 0.0506, 0.9533], ["O", 0.5296, 0.4999, 0.4402], ["La", 0.1816, 0.2649, 0.7806], ["N", 0.5093, 0.7676, 0.5172], ["O", 0.0387, 0.9364, 0.8707], ["N", 0.0076, 0.8757, 0.6802], ["La", 0.9805, 0.3828, 0.8822], ["O", 0.0176, 0.4865, 0.6769], ["La", 0.2267, 0.8887, 0.8287], ["O", 0.0691, 0.8534, 0.7816], ["O", 0.1809, 0.6676, 0.8488], ["La", 0.73, 0.715, 0.7505], ["O", 0.1314, 0.2392, 0.7184], ["La", 0.2667, 0.2091, 0.6623], ["La", 0.0912, 0.9584, 0.6204], ["La", 0.5645, 0.8138, 0.8267], ["O", 0.2586, 0.3528, 0.6068], ["O", 0.2494, 0.7022, 0.4413], ["O", 0.5019, 0.5118, 0.6991], ["O", 0.3738, 0.8101, 0.7865], ["La", 0.7283, 0.0953, 0.7387], ["Lu", 0.6964, 0.1541, 0.5294], ["La", 0.0256, 0.6745, 0.7127], ["O", 0.0857, 0.4127, 0.515], ["O", 0.4354, 0.3138, 0.9606], ["N", 0.7135, 0.6092, 0.5983], ["N", 0.9218, 0.1202, 0.7701], ["La", 0.0059, 0.0088, 0.9336], ["O", 0.3471, 0.3993, 0.7901], ["La", 0.3665, 0.1922, 0.5607], ["Lu", 0.782, 0.9724, 0.4438], ["La", 0.8863, 0.009, 0.8272], ["O", 0.4965, 0.1082, 0.5091], ["O", 0.6021, 0.1218, 0.8859], ["O", 0.8403, 0.3636, 0.6222], ["La", 0.3864, 0.6484, 0.7405], ["O", 0.6372, 0.4133, 0.9037], ["La", 0.7924, 0.7261, 0.9304], ["O", 0.7955, 0.8028, 0.8117], ["La", 0.5169, 0.9254, 0.476], ["O", 0.4247, 0.5417, 0.8707], ["La", 0.0407, 0.3183, 0.5805], ["N", 0.0708, 0.1709, 0.6354], ["O", 0.0728, 0.4191, 0.8154], ["La", 0.6013, 0.1118, 0.6378], ["N", 0.2337, 0.5184, 0.9529], ["La", 0.4753, 0.5122, 0.935], ["O", 0.2039, 0.3525, 0.8819], ["O", 0.2694, 0.001, 0.6938], ["La", 0.1512, 0.6797, 0.9176], ["La", 0.0778, 0.998, 0.7307], ["O", 0.2324, 0.6538, 0.6928], ["O", 0.0272, 0.5148, 0.4402], ["La", 0.7077, 0.4199, 0.5697], ["La", 0.6112, 0.4826, 0.8403], ["O", 0.619, 0.1279, 0.9745], ["Lu", 0.8781, 0.5492, 0.6377], ["N", 0.3901, 0.0826, 0.6209], ["N", 0.9989, 0.2352, 0.94], ["N", 0.9755, 0.9662, 0.4483], ["La", 0.3843, 0.882, 0.6488], ["N", 0.7225, 0.7801, 0.4401], ["O", 0.1481, 0.1609, 0.4189], ["N", 0.6117, 0.8836, 0.6257], ["O", 0.8228, 0.3977, 0.9727], ["N", 0.0875, 0.7806, 0.5114], ["La", 0.4262, 0.9787, 0.7436], ["La", 0.2771, 0.8229, 0.5399], ["La", 0.9899, 0.0064, 0.5214], ["Lu", 0.2633, 0.4868, 0.8409], ["O", 0.1926, 0.0203, 0.5492], ["O", 0.3637, 0.3484, 0.5054], ["La", 0.2066, 0.5581, 0.6319], ["La", 0.7278, 0.2373, 0.9223], ["O", 0.8245, 0.4893, 0.8383], ["Lu", 0.8259, 0.8774, 0.6524], ["N", 0.9049, 0.8768, 0.5895]]}, "definitions": "The barrier for holes is the channel's valence edge less the insulator's, and that for electrons is the insulator's conduction edge less the channel's. By our own rule, the glass's valence edge passes over one filled level for every 20 anions, which in oxides usually puts it 0.2 to 0.7 eV under the highest, and with nitrogen can put it further. Its conduction edge passes over up to as many empty levels that are spread over fewer than ten atoms.", "run_times": ["r²SCAN and HSE06 on the channel's crystal in our DFT code (8 atoms): 15 s on 16 vCPUs (AMD EPYC).", "melt, quench and vibrations of the glass with PET-MAD, 6 runs (92 atoms): 1,698 to 2,398 s each on 4 vCPUs (AMD EPYC).", "r²SCAN relaxation of the glass in our DFT code, 6 runs (92 atoms): 297 to 1,045 s each on 16 vCPUs (AMD EPYC).", "levels of the glass in our DFT code, once with HSE06 and twice with dielectric-dependent PBE0, 6 runs (92 atoms): 598 to 1,269 s each on 16 vCPUs (AMD EPYC, Intel Xeon).", "melt and quench of the insulator on the channel with PET-MAD, 10 runs (209 atoms): 446 to 1,494 s each on 16 vCPUs (AMD EPYC, Intel Xeon).", "r²SCAN relaxation of the stack in our DFT code, 10 runs (209 atoms): 234 to 808 s each on 16 vCPUs (AMD EPYC, Intel Xeon)."]}